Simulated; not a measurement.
{"formula": "SrMoO4", "space_group": "P2_1/c", "property": "large polarons", "method": {"name": "r²SCAN, by Fröhlich's model and Feynman's solution of it, from the band masses, the Born charges and the vibrations at Γ", "program": "dft", "known_error": "In our tests on six simple semiconductors and halides, the electrons' coupling lay within 20% of the value that follows from measurements in five (listed by Devreese, arXiv:cond-mat/0004497) and was half of it in CuCl (whose measured phonon we took from memory), and holes, edges of d or f bands and compounds of Pb, Bi or Po weren't tested."}, "notes": ["Masses are in electron masses, at the polar phonons' energy from each band edge, and α is the Fröhlich coupling. The model leaves out short-range forces, which can trap a carrier whatever its α.", "Here k is in the reciprocal vectors of the cell that is given.", "The remaining notes are on the crystal's structure and ground state.", "In a wide-gap oxide of Ti, V, Nb, Ta, Mo or W, the gap in r²SCAN is typically 0 to 15% below the measured edge of absorption, by our tests."], "caution": "Some of these results are doubtful; see the notes after them.", "structure": {"cell": {"a": 7.088, "b": 7.521, "c": 8.726, "beta": 126.66}, "sites": [["Sr", "4e", 0.1727, 0.1522, 0.2731], ["Mo", "4e", 0.3152, 0.6653, 0.1965], ["O", "4e", 0.1239, 0.6498, 0.6116], ["O", "4e", 0.1845, 0.0025, 0.7486], ["O", "4e", 0.3373, 0.6043, 0.0128], ["O", "4e", 0.392, 0.2188, 0.113]], "relaxed_in": "r²SCAN", "starting_structure": "a guess, made by putting other elements into another crystal's structure, and relaxing or resizing it with learned potentials"}, "values": {"electron_frohlich_coupling": 8.55, "electron_polaron_binding_meV": null, "electron_polaron_mass_m_e": null, "hole_frohlich_coupling": null, "hole_polaron_binding_meV": null, "hole_polaron_mass_m_e": null, "mean_longitudinal_polar_phonon_meV": 40}, "ground_state": {"method": "r²SCAN", "program": "dft", "energy_above_hull_meV_per_atom": 53, "magnetic_order": "none"}, "notes_on_the_results": {"notes": ["ε∞ is 3.23 and ε₀ is 9.07, and 1/ε∞ − 1/ε₀, as a mean over directions, is 0.198. The longitudinal polar modes that screen most lie between 22 and 115 meV. One mean stands for them only roughly.", "Electrons, at a point near k = (0.07, 0, 0.27): the conductivity mass is 4.4, and α uses ⟨√m⟩² = 4.9. Summed over the polar modes, α is 8.55, and with a mean phonon of 40 meV the length √(ħ/2mω) is 4.4 Å. The polaron is bound by 431 meV, and its mass is 440. With the band's anisotropy, the coupling is taken to add to the polaron's mass as α = 9.80 would in a round band. By direction and band, the masses run from about 2.7 to 11 or more, so one mass stands for them only roughly. The polaron's binding and mass count as no value, since so strongly coupled a carrier may well trap itself and hop, which a large polaron's model doesn't describe.", "Holes, at the zone-boundary point k = (0.5, 0, 0): the conductivity mass is 4.5, and α uses ⟨√m⟩² = 7.7. Summed over the polar modes, α is 10.77, and with a mean phonon of 40 meV the length √(ħ/2mω) is 3.5 Å. The polaron is bound by 612 meV, and its mass is 1600. With the band's anisotropy, the coupling is taken to add to the polaron's mass as α = 12.60 would in a round band. By direction and band, the masses run from about 3.1 to 30 or more, so one mass stands for them only roughly. The polaron's binding and mass are unsure, since so strongly coupled a carrier may well trap itself and hop, which a large polaron's model doesn't describe. None of these numbers for the holes counts as a value, since in r²SCAN another valley at a point near k = (0.05, 0.36, 0.28), or a flat stretch of the band, lies within 0.05 eV of their edge, and the model leaves that out.", "The remaining notes are on the crystal's structure and ground state.", "The crystal lies 53 meV per atom above another structure of this formula, one from the Materials Project in space group I4_1/a."]}, "run_times": {"this_property": ["r²SCAN DFPT Γ-point phonons, permittivity and Born charges with their ground state (24 atoms, 30 k-points, further k-points of its own for the field's response): 71 s on 16 vCPUs (AMD EPYC).", "r²SCAN single point with band energies, 5 runs (24 atoms, 30 k-points): from 9 s (bands at 15 k-points) to 23 s (bands at 105 k-points) on 16 vCPUs (AMD EPYC), summing to 74 s.", "r²SCAN single point with band energies (24 atoms, 30 k-points, bands at 1 k-point): 15 s on 4 vCPUs (AMD EPYC).", "Together these used 40 vCPU-minutes."]}}